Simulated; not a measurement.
{"formula": "CeS", "space_group": "Fm-3m", "property": "a calculation that gave no result", "of": {"calculation": "magnetocrystalline anisotropy", "settings": {"functional": "r2SCAN", "self-consistent": false}}, "method": {"name": "magnetocrystalline anisotropy, for the crystal as relaxed in r²SCAN", "program": "dft"}, "notes": ["The remaining notes are on the crystal's structure and ground state.", "r²SCAN leaves the 4f electron of trivalent Ce at the Fermi level, which can make an insulator a metal. A partly filled 4f shell has several states in r²SCAN, and a calculation can end in one that is up to 0.1 eV per atom above the lowest.", "r²SCAN can give a metal moments that are too large, or that the real one lacks, and can choose the wrong order."], "structure": {"cell": {"a": 5.808}, "sites": [["Ce", "4a", 0, 0, 0], ["S", "4b", 0.5, 0.5, 0.5]], "relaxed_in": "r²SCAN", "starting_structure": "a measured one from the Crystallography Open Database"}, "ground_state": {"method": "r²SCAN", "program": "dft", "energy_above_hull_meV_per_atom": 0, "magnetic_order": "antiferromagnetic"}, "notes_on_the_results": {"notes": ["The anisotropy is not settled, since the spins' response to spin–orbit coupling could not be solved."]}, "run_times": {"this_calculation": ["r²SCAN single point with force-theorem magnetic anisotropy, stopped by an error (8 atoms, 245 k-points, spin-polarised): 30 s on 16 vCPUs (AMD EPYC)."]}}